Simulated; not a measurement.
{"material": "amorphous SiO₂/largely crystalline HfO₂ with an oxide layer of Gd, at 3.6×10¹⁴ cations/cm²", "family": "thinner and thicker dipole layers between amorphous silica and largely crystalline hafnia", "design": {"dopant": "Gd", "codopant": null, "share": 50, "cations": 4}, "added_cations_1e14_per_cm2": {"Gd": 3.63}, "method": "Learned potentials made this structure. NEP89 quenched the two films, and PET-MAD relaxed them, and then, with every mass set to 25 u, melted the middle of the stack at 5000 K, held it at 3200 K for 4.5 ps, cooled it to 1400 K in 9 ps and then to 100 K, and relaxed it. r²SCAN in VASP at 420 eV (PAW, Γ point, dipole correction) then relaxed it for up to 12 steps, towards 0.12 eV/Å. Atoms tagged 0 stayed where the potentials put them, and those tagged 2 moved as one body. A threshold shift is the vacuum step of a blank, which is the same stack with a layer of HfO₂, less this stack's. The learned potential is poor for open 4f shells, so it melted Y in place of Gd, and only the DFT relaxation tells the two apart. There Gd is trivalent, with its 4f electrons held in the core, so their levels are left out of the gap. Our DFT code has no PAW file of Eu, Gd or Yb with 4f in the core, so VASP calculated these cells. The undoped ones are our DFT code's. The blank's layer has as many cations as this one. What HSE06 adds to the blank is taken from a blank with eight. No cell was tested for whether bonds still join the silica to the hafnia.", "check_against_measurements": "At this dose the method failed its check. With La, Al and Y, mean shifts from the blank were 0.165 V off, where predicting no shift gives 0.166, though the three came out in the measured order. From the stack with no layer, which wasn't the check's zero, they were 0.05 V off. The measured values were interpolated or scaled from other doses, and the other elements and quantities are unchecked at this one. Measured with Gd alone, in other stacks: about −0.35 V from a cap of unknown dose, though +0.11 V without the gate's silicon overlayer (Caraveo-Frescas et al., Applied Physics Letters, 2012).", "limits": "There is no silicon channel, gate metal or fixed charge, and the layer was put at the interface by hand. The potentials have no explicit long-range electrostatics. PET-MAD's energies favour large dipoles more than r²SCAN's do, so it probably exaggerates differences between layers. The slab's free faces can set its gap. The melt's height is fixed by an assumed volume for each oxide, which the added thickness mostly repeats.", "note": "This is one small glass. Its step scatters from glass to glass by 0.6 to 1.2 V, depending on the layer, so only the mean of many is a prediction. A state's shares are of its weight inside VASP's PAW spheres, and another division would give other shares.", "zero_of_the_shifts": "The blank only adds HfO₂ to HfO₂, which should shift nothing, yet its vacuum step lies 0.21 ± 0.05 V from that of the stack with no layer, for an unknown cause. So the zero of these shifts is unsure by about that much, and those from the blank were mostly more negative than the measured ones.", "threshold_shift_of_all_cells_V": {"mean": -0.266, "standard_error": 0.08, "cells": 127, "mean_from_the_stack_with_no_layer": -0.051}, "r2SCAN": {"vacuum_step_hafnia_less_silica_eV": 0.366, "slab_gap_eV": 3.768, "highest_filled_state_shares": {"Si": 0.0, "O": 0.94, "Hf": 0.06, "Gd": 0.0}, "lowest_empty_state_shares": {"Si": 0.16, "O": 0.39, "Hf": 0.33, "Gd": 0.12}, "threshold_shift_V": -2.059, "largest_force_left_eV_per_angstrom": 0.114, "dopants": {"Gd": {"effective_coordination_number": 5.7, "oxygen_bond_angstrom": 2.309, "share_of_its_oxygens_on_Si": 0.61, "share_of_its_oxygens_on_Hf": 0.78}}, "Si_O_Si_bridges": 38, "oxygens_on_one_Si": 20, "O_O_bonds": 0}, "structure_from_the_learned_potentials": {"cell_angstrom": [10.5, 10.5, 28.0], "elements": "Si Si O O O Si O Si Si O O Si O O Si O O O O O O Si O O Si Si Si Si O O O Si O O O O Si O Si O O O O O Si O O O Si O O Si O Si O O Si O O O Si O Si O O O O O Si O Si O Hf O Hf O O O O O O O O O Hf Hf Hf Hf O O O O O O O Hf Hf Hf O O O O O Hf Hf O O O O Hf O Hf O O O Hf O Hf Hf O Hf O O Hf O O O O Hf Hf Hf O Hf O O O O O Hf O Hf O O O O O Gd Gd O O O O Gd Gd", "tags": "1101001110111000010010110100001001100010000000110111110001011111001110111111111111212121212221121122212222212222121221221212122121211121211112221111111111", "positions_angstrom": [[9.354, 2.12, 12.505], [5.792, 7.551, 9.552], [6.332, 1.3, 5.23], [3.639, 4.482, 12.294], [5.314, 8.679, 8.437], [4.929, 1.329, 6.084], [5.916, 10.388, 13.699], [9.596, 3.583, 9.864], [6.255, 6.799, 17.946], [9.841, 3.925, 6.957], [7.895, 1.597, 13.141], [1.427, 6.405, 15.79], [1.249, 3.674, 11.997], [1.359, 10.039, 5.476], [8.41, 9.022, 7.424], [3.289, 8.158, 5.657], [5.456, 6.79, 6.453], [9.867, 4.916, 10.697], [3.045, 9.826, 7.67], [9.927, 9.384, 6.995], [4.44, 6.732, 10.057], [8.284, 3.799, 7.419], [3.353, 2.64, 10.431], [1.938, 0.276, 14.451], [10.483, 0.13, 6.122], [0.114, 8.362, 12.355], [7.74, 1.018, 6.004], [6.879, 6.454, 7.148], [4.402, 2.863, 6.164], [0.426, 1.409, 6.992], [2.954, 0.984, 12.287], [3.821, 6.833, 6.436], [3.861, 0.31, 5.393], [6.902, 7.628, 13.851], [8.659, 6.036, 13.072], [8.003, 7.577, 6.819], [0.567, 2.962, 7.383], [3.082, 6.84, 7.914], [1.545, 0.378, 12.894], [7.867, 2.301, 6.991], [8.279, 9.181, 9.016], [9.19, 0.723, 5.251], [6.716, 6.516, 8.767], [3.444, 5.372, 5.809], [4.472, 10.071, 8.443], [1.948, 3.514, 6.809], [4.205, 6.46, 14.194], [4.154, 0.1, 9.954], [2.856, 9.693, 6.039], [9.003, 9.246, 16.25], [9.208, 2.386, 10.92], [3.472, 5.789, 9.076], [6.672, 8.102, 10.774], [6.652, 0.673, 12.502], [8.104, 3.951, 9.01], [0.556, 2.949, 9.001], [3.469, 4.04, 6.759], [0.912, 6.96, 12.025], [7.447, 10.14, 6.786], [4.767, 6.844, 17.309], [7.034, 6.12, 13.202], [0.116, 1.173, 12.802], [2.612, 3.867, 11.201], [10.191, 8.453, 13.903], [3.98, 4.497, 8.264], [5.157, 0.792, 7.617], [2.453, 5.212, 10.198], [7.485, 10.403, 11.337], [4.002, 1.278, 11.057], [7.414, 4.981, 6.723], [8.006, 9.054, 10.616], [9.334, 8.523, 11.35], [7.751, 3.406, 14.928], [2.468, 2.445, 18.902], [7.636, 1.582, 18.596], [4.048, 8.633, 12.632], [10.206, 5.188, 18.574], [0.937, 5.748, 14.402], [6.335, 8.01, 19.032], [7.29, 7.457, 16.834], [1.332, 10.278, 17.637], [9.222, 0.259, 18.566], [2.435, 9.531, 22.762], [8.806, 4.9, 15.931], [2.433, 2.847, 21.236], [4.707, 4.494, 13.983], [5.932, 8.096, 21.242], [0.509, 1.294, 18.534], [4.183, 6.693, 20.756], [3.943, 1.949, 16.812], [9.434, 9.527, 22.766], [7.682, 9.215, 20.949], [2.432, 1.471, 22.708], [9.458, 8.056, 19.073], [6.643, 0.068, 17.898], [4.185, 0.182, 22.333], [3.552, 8.404, 17.426], [10.464, 5.158, 12.617], [2.433, 6.721, 22.711], [0.683, 9.214, 20.946], [0.686, 6.694, 20.755], [7.801, 2.694, 16.814], [0.683, 3.964, 20.943], [5.933, 2.848, 21.236], [7.684, 0.18, 22.334], [2.431, 4.28, 22.762], [7.681, 6.695, 20.755], [2.298, 7.812, 15.788], [4.182, 1.444, 20.752], [7.684, 5.431, 22.335], [0.686, 1.443, 20.75], [9.433, 2.847, 21.236], [0.127, 7.115, 16.569], [5.934, 4.276, 22.765], [4.031, 9.956, 18.464], [4.183, 5.431, 22.337], [7.684, 1.443, 20.751], [8.593, 4.436, 17.855], [0.684, 5.43, 22.334], [9.434, 6.718, 22.709], [0.502, 6.919, 18.666], [4.184, 3.965, 20.948], [6.708, 5.13, 14.536], [9.433, 8.097, 21.24], [0.697, 2.439, 16.863], [4.186, 9.217, 20.945], [9.433, 1.467, 22.704], [9.384, 3.456, 13.473], [2.434, 8.097, 21.239], [4.275, 1.321, 18.667], [0.684, 0.182, 22.332], [5.892, 2.489, 19.112], [2.395, 3.347, 16.814], [3.225, 3.482, 14.945], [5.933, 9.525, 22.77], [5.922, 5.582, 12.232], [9.434, 4.278, 22.763], [4.346, 9.513, 15.725], [5.052, 8.406, 14.234], [5.827, 2.788, 14.491], [8.018, 9.095, 17.986], [5.934, 1.465, 22.703], [7.684, 3.965, 20.946], [5.93, 6.716, 22.711], [6.883, 5.346, 18.267], [1.238, 9.514, 12.064], [3.248, 6.79, 12.164], [0.625, 9.491, 15.784], [2.31, 7.769, 18.905], [9.315, 2.788, 19.046], [5.458, 1.534, 11.749], [2.04, 5.344, 16.856], [4.202, 1.122, 14.837], [8.767, 7.207, 15.246]]}, "structure_after_r2SCAN": {"cell_angstrom": [10.5, 10.5, 28.0], "elements": "Si Si O O O Si O Si Si O O Si O O Si O O O O O O Si O O Si Si Si Si O O O Si O O O O Si O Si O O O O O Si O O O Si O O Si O Si O O Si O O O Si O Si O O O O O Si O Si O Hf O Hf O O O O O O O O O Hf Hf Hf Hf O O O O O O O Hf Hf Hf O O O O O Hf Hf O O O O Hf O Hf O O O Hf O Hf Hf O Hf O O Hf O O O O Hf Hf Hf O Hf O O O O O Hf O Hf O O O O O Gd Gd O O O O Gd Gd", "tags": "1101001110111000010010110100001001100010000000110111110001011111001110111111111111212121212221121122212222212222121221221212122121211121211112221111111111", "positions_angstrom": [[9.436, 2.08, 12.453], [5.784, 7.547, 9.563], [6.332, 1.3, 5.23], [3.723, 4.501, 12.229], [5.314, 8.679, 8.437], [4.929, 1.329, 6.084], [6.029, 10.318, 13.592], [9.605, 3.566, 9.841], [6.376, 6.77, 17.804], [9.841, 3.925, 6.957], [7.996, 1.551, 13.1], [1.683, 6.377, 15.629], [1.325, 3.622, 11.939], [1.359, 10.039, 5.476], [8.41, 9.022, 7.424], [3.289, 8.158, 5.657], [5.456, 6.79, 6.453], [9.918, 4.899, 10.649], [3.045, 9.826, 7.67], [9.927, 9.384, 6.995], [4.451, 6.72, 10.076], [8.284, 3.799, 7.419], [3.434, 2.654, 10.374], [2.024, 0.222, 14.346], [10.483, 0.13, 6.122], [0.123, 8.36, 12.258], [7.74, 1.018, 6.004], [6.879, 6.454, 7.148], [4.402, 2.863, 6.164], [0.426, 1.409, 6.992], [2.995, 0.975, 12.206], [3.821, 6.833, 6.436], [3.861, 0.31, 5.393], [6.993, 7.565, 13.677], [8.806, 5.978, 13.03], [8.003, 7.577, 6.819], [0.567, 2.962, 7.383], [3.082, 6.84, 7.914], [1.612, 0.32, 12.802], [7.867, 2.301, 6.991], [8.279, 9.181, 9.016], [9.19, 0.723, 5.251], [6.716, 6.516, 8.767], [3.444, 5.372, 5.809], [4.472, 10.071, 8.443], [1.948, 3.514, 6.809], [4.409, 6.398, 14.132], [4.212, 0.101, 9.949], [2.856, 9.693, 6.039], [9.166, 9.156, 16.182], [9.232, 2.363, 10.881], [3.484, 5.797, 9.088], [6.664, 8.116, 10.774], [6.719, 0.695, 12.446], [8.104, 3.951, 9.01], [0.556, 2.949, 9.001], [3.469, 4.04, 6.759], [0.822, 6.942, 11.844], [7.447, 10.14, 6.786], [4.892, 6.921, 17.181], [7.176, 6.028, 13.142], [0.183, 1.109, 12.702], [2.689, 3.867, 11.163], [10.308, 8.437, 13.824], [3.98, 4.497, 8.264], [5.157, 0.792, 7.617], [2.446, 5.206, 10.174], [7.47, 10.481, 11.2], [4.063, 1.301, 11.022], [7.414, 4.981, 6.723], [7.981, 9.082, 10.598], [9.302, 8.592, 11.346], [7.9, 3.381, 14.875], [2.738, 2.412, 18.766], [7.948, 1.474, 18.461], [4.064, 8.596, 12.641], [10.357, 5.115, 18.432], [1.32, 5.806, 14.144], [6.571, 7.929, 18.931], [7.407, 7.457, 16.713], [1.715, 10.175, 17.557], [9.536, 0.158, 18.4], [2.728, 9.435, 22.588], [8.992, 4.835, 15.879], [2.726, 2.751, 21.063], [4.906, 4.446, 13.857], [6.226, 8.0, 21.068], [0.807, 1.183, 18.416], [4.477, 6.596, 20.582], [4.162, 1.924, 16.679], [9.728, 9.431, 22.593], [7.976, 9.118, 20.776], [2.726, 1.375, 22.535], [9.76, 7.957, 18.904], [6.921, -0.014, 17.798], [4.479, 0.085, 22.16], [3.689, 8.499, 17.329], [10.558, 5.115, 12.528], [2.727, 6.625, 22.538], [0.977, 9.118, 20.773], [0.98, 6.597, 20.582], [8.019, 2.621, 16.709], [0.976, 3.868, 20.77], [6.227, 2.752, 21.063], [7.978, 0.084, 22.161], [2.724, 4.183, 22.589], [7.975, 6.598, 20.582], [2.515, 7.798, 15.629], [4.476, 1.347, 20.579], [7.977, 5.335, 22.162], [0.979, 1.346, 20.577], [9.727, 2.75, 21.062], [0.354, 7.035, 16.399], [6.228, 4.179, 22.592], [4.366, 9.951, 18.36], [4.476, 5.335, 22.164], [7.978, 1.346, 20.578], [8.733, 4.367, 17.788], [0.978, 5.334, 22.161], [9.727, 6.622, 22.536], [0.77, 6.788, 18.51], [4.477, 3.869, 20.775], [6.87, 5.126, 14.541], [9.727, 8.001, 21.067], [0.992, 2.281, 16.715], [4.48, 9.121, 20.772], [9.727, 1.37, 22.531], [9.503, 3.421, 13.405], [2.728, 8.001, 21.066], [4.584, 1.316, 18.518], [0.978, 0.085, 22.159], [6.218, 2.44, 18.952], [2.62, 3.29, 16.702], [3.397, 3.452, 14.822], [6.226, 9.429, 22.597], [6.162, 5.298, 12.181], [9.728, 4.181, 22.59], [4.49, 9.525, 15.612], [5.172, 8.357, 14.165], [6.006, 2.772, 14.402], [8.237, 8.987, 17.935], [6.228, 1.369, 22.53], [7.978, 3.869, 20.773], [6.224, 6.62, 22.538], [6.993, 5.298, 18.07], [1.308, 9.461, 11.953], [3.091, 6.78, 12.311], [0.777, 9.436, 15.731], [2.541, 7.707, 18.778], [9.607, 2.692, 18.884], [5.489, 1.58, 11.769], [2.222, 5.295, 16.719], [4.305, 1.084, 14.688], [8.896, 7.149, 15.17]]}, "run_times": ["melt and quench of 2 cells with the learned potential PET-MAD, 64 runs (154 atoms): 1,945 to 4,539 s each on 4 vCPUs (AMD EPYC, Intel Xeon).", "r²SCAN relaxation in VASP, 128 runs (154 atoms): 628 to 22,147 s each on 16 vCPUs (AMD EPYC, Intel Xeon).", "HSE06 single point in VASP, 4 runs (154 atoms): 990 to 1,889 s each on 16 vCPUs (AMD EPYC)."]}